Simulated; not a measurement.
{"property": "core-level binding energies and their shifts (XPS)", "surface": "fluorinated monoclinic HfO₂(-111), with 18.3 F per nm²", "species": "Si(OEt)4 (tetraethoxysilane), adsorbed whole. 2 of its O are each bonded to 1 Hf of the surface. Within the slab 2 Hf–O and 5 Hf–F bonds opened and 1 Hf–O and 1 Hf–F bonds formed.", "structure_from": "r²SCAN+rVV10 in our DFT code relaxed it, after a search with a learned potential. It's the lowest structure found in which the adsorbate stays whole, and its reactions, which may lead lower, weren't searched for. In that functional it lies at -1.85 eV from the clean slab and the free adsorbate.", "series": ["Core levels after adsorption of the compounds SiX4 on fluorinated monoclinic HfO₂(-111), with 18.3 F per nm², changing the ligands", "Core levels after adsorption of Si(OEt)4 on fluorinated crystalline oxides, changing the oxide", "Core levels after adsorption of Si(OEt)4 on monoclinic HfO₂(-111), changing how the surface is ended"], "slab": "The slab was cut from the bulk crystal, with 3 trilayers, of which the lowest is held. Some of the top layer's O were each exchanged for two F, at places that were sought with the learned potential PET-MAD and ranked in r²SCAN+rVV10. That layer is an oxyfluoride, with about a quarter of the F below the surface. Its back has the same ending, which is held too. Here its cell has 48 F, 36 Hf, 52 O, Si, 8 C and 20 H in all, on 1.31 nm², which makes 0.76 of the added species per nm². The clean face is metastable, as a rearranged form of a slab of 132 atoms lies about 2.0 eV lower in r²SCAN+rVV10.", "definition": "A binding energy is the energy that takes one electron out of that atom's core shell, with the other electrons relaxed and the nuclei held, as in the main line of an X-ray photoelectron spectrum (XPS). It counts from the clean face's vacuum level, with the substrate's own lines held where they are on the clean face, as spectra are aligned in practice. A measured spectrum counts from the sample's Fermi level, and so lies several eV lower, so it's the distances between the lines here, the substrate's included, that compare with one. A shift is this line less the other, so that a positive one is a higher binding energy. Its initial-state part is the change in the depth of the shell's Kohn–Sham level without a hole, and its final-state part is the rest, which is negative where the hole is better screened. Satellites, multiplets and vibrations are left out.", "method": "Plane-wave PAW DFT in VASP 6.6.1, in r²SCAN, HSE06 and PBEsol, all on that one structure, with a cutoff of 450 eV, real-space projectors, Gaussian smearing of 0.05 eV, the Γ point, and the Coulomb kernel cut off across the vacuum. The PAW files are F, Hf_sv_GW, O, Si_GW, C and H. Each energy is the difference of two self-consistent total energies, with and without the hole (ΔSCF). The hole is spherical and has no spin, and the rest of the core is frozen. The runs have no spin. The electron leaves the slab. Our own classical correction turns the thin slab, with a hole in every cell, into a thick solid with one hole. It treats the hole as a charge in a layered dielectric (after Komsa and Pasquarello, Phys. Rev. Lett. 110, 095505, 2013), whose permittivity is the slab's own answer to a field in r²SCAN. With a hole the bands' fillings are held, with few or no empty bands, so VASP's warnings of too few bands and of their order are expected. The energy is minimised until a step gains under 3 meV, or for at most 16 steps (twice, if those still gain over 30), in PBEsol from the ground state's orbitals, and then in each other functional from the last one's. That aims at the state which grows out of the ground state, though where the hole pulls an empty level down, electrons can drift into it. Charges are Bader's, from critic2, and count the hole's own. They're only a rough guide to a shift, since a hole makes its atom's basin swell, and the border between two atoms of one element moves easily. So a species' gain of Bader electrons overstates what the hole draws from the slab, most of all where its atom is bonded to the surface. A bond here is a distance within about 0.4 Å of the sum of two covalent radii.", "scale": "The calculation gives only differences, so each functional is made to match one measured line of each element, which no shift depends on: Si 2p3/2 at 107.1 eV in SiH4 gas (our estimate from the 107.3 eV that Ozaki et al., 2016 give for Si 2p, which we take for the doublet's centre); O 1s at 539.9 eV in H2O gas (as given by Ozaki et al., 2016); C 1s at 290.84 eV in CH4 gas (as given by Wang and Chong, 2025); Hf 4f7/2 at 14.2 eV from the Fermi level in hafnium (as given by the X-Ray Data Booklet), with HSE06 made to match r²SCAN on HfCl4 gas instead; F 1s at 694.31 eV in HF gas (as given by Beach, 1985). ", "known_errors": "Our lab check was on OH, water and small molecules on oxides, half of them on TiO₂. r²SCAN missed 14 measured shifts between two lines of one element in one sample by 0.30 eV on average, or 11% of their mean size (HSE06 by 0.31 eV and PBEsol by 0.29 eV), and by 1.1 at most, and had the right sign in 14 of the 14 of 0.2 eV or more. It missed 4 distances between lines of unlike elements by 0.34 eV on average, or 0.16% (HSE06 by 0.26 eV and PBEsol by 0.53 eV), and by 0.5 at most. That met our own marks. It had no case like this one, with such a species on this sort of substrate, so these values' errors may be larger. A transition metal's own line in a compound is less sure: r²SCAN missed 6 measured shifts of Ti, Cr, Fe and Co between gases by 0.45 eV on average, or 18% (HSE06 by 0.30 eV). The scale of Hf is set in a metallic crystal, and carries over to other materials less well. On such scales r²SCAN's binding energies of gases were off from measurements by -0.1 to +0.1 eV for Sn, -1.2 to -0.3 eV for Ti, -1.1 to -0.3 eV for Cr, +0.3 to +0.4 eV for Fe and +0.2 to +0.9 eV for Co (at most 0.3%), and no other element was tested. A distance between such a line and another element's has that error too, and shifts between like compounds should be surer. On the molecules by which we chose the PAW files, r²SCAN's shifts differed on average from those of all-electron PySCF, whose whole core relaxes, by 0.18 eV for Si (7%; 6 molecules; 0.11 eV in the final-state part alone), 0.03 eV for O (2%; 8 molecules; 0.05 eV in the final-state part alone), 0.05 eV for C (1%; 10 molecules; 0.03 eV in the final-state part alone), 0.04 eV for Hf (2%; 3 molecules; 0.25 eV in the final-state part alone) and 0.03 eV for F (3%; 8 molecules; 0.01 eV in the final-state part alone). In tests on a few insulators and semiconductors, a line moved by 0.03 eV on average and 0.16 at most with the holes twice as far apart, at the same coverage (21 holes, in PBEsol); by 0.03 eV on average and 0.10 at most with a thicker slab (9 holes, in PBEsol); by 0.01 eV on average and 0.08 at most with a finer k-mesh (15 holes, in PBEsol); by 0.03 eV on average and 0.13 at most with a cutoff of 600 eV and exact projectors (9 holes, in r²SCAN). Between our thin slabs of one compound, the distance of the substrate's own lines from each other varies by up to about 0.4 eV (0.7 in SrTiO₃). No shift of a surface species from a free molecule was checked against measurements, and such a one also has the error of the face's vacuum level. The lines are for this coverage, and include the field of the species in the other cells. In three PBEsol tests outside metals, a quarter of the coverage moved a line by 0.14 to 0.37 eV, or 14 to 27% of the species' change to the vacuum level. A line also depends on its structure: bonds 0.02 Å shorter moved one molecule's Hf 4f by 0.22 eV.", "not_calculated": "The lines of 3 further sorts of atom in or beside the species.", "substrate": {"about": "Its own lines are of a hole on one atom near the clean slab's middle, which is only 5 Å under its outermost atoms, moved by their initial-state shifts to the mean of that element's atoms there.", "binding_energy_eV": {"Hf 4f7/2": {"r²SCAN": 23.8, "HSE06": 23.9, "PBEsol": 23.3}, "O 1s": {"r²SCAN": 537.84, "HSE06": 537.95, "PBEsol": 537.83}}, "standard_deviation_of_those_atoms'_levels_in_r²SCAN_eV": {"Hf": 0.08, "O": 0.21}, "electronic_permittivity_in_the_slab's_middle_in_r²SCAN": 4.4, "change_of_the_vacuum_level_from_the_clean_face's_in_r²SCAN_eV": -1.8}, "lines": [{"line": "Si 2p3/2", "atom": "Si1", "which_is": "Si in Si(OEt)4, bonded to 4 O", "atoms_like_it_with_itself": 1, "bond_lengths_ang": {"O": [1.59, 1.6, 1.66, 1.67]}, "height_over_the_clean_face's_outermost_heavy_atom_ang": 2.9, "binding_energy_eV": {"r²SCAN": 109.71, "HSE06": 109.83, "PBEsol": 109.47}, "shifts": [{"from": "free Si(OEt)4's Si bonded to 4 O", "eV": {"r²SCAN": 2.21, "HSE06": 2.28, "PBEsol": 2.11}, "initial-state_part_in_r²SCAN_eV": 3.02, "final-state_part_in_r²SCAN_eV": -0.81}], "in_r²SCAN": {"bader_charge_without_and_with_the_hole_e": [3.18, 3.39], "species'_gain_of_bader_electrons_with_the_hole": 0.09, "correction_for_the_hole's_images_already_included_eV": 3.06}}, {"line": "O 1s", "atom": "O2", "which_is": "O in Si(OEt)4, bonded to C and Si, and to Hf of the surface", "atoms_like_it_with_itself": 2, "bond_lengths_ang": {"C": [1.47], "Si": [1.66], "surface Hf": [2.28]}, "height_over_the_clean_face's_outermost_heavy_atom_ang": 1.8, "binding_energy_eV": {"r²SCAN": 539.97, "HSE06": 540.04, "PBEsol": 539.97}, "shifts": [{"from": "the substrate's own line", "eV": {"r²SCAN": 2.14, "HSE06": 2.1, "PBEsol": 2.14}, "initial-state_part_in_r²SCAN_eV": 0.98, "final-state_part_in_r²SCAN_eV": 1.16}, {"from": "free Si(OEt)4's O bonded to C and Si", "eV": {"r²SCAN": 2.42, "HSE06": 2.5, "PBEsol": 2.31}, "initial-state_part_in_r²SCAN_eV": 3.55, "final-state_part_in_r²SCAN_eV": -1.13}], "in_r²SCAN": {"bader_charge_without_and_with_the_hole_e": [-1.37, -0.8], "species'_gain_of_bader_electrons_with_the_hole": 0.11, "range_of_the_like_atoms'_initial-state_shifts_from_this_one_eV": [0.0, 0.11], "correction_for_the_hole's_images_already_included_eV": 2.98}}, {"line": "C 1s", "atom": "C3", "which_is": "C in Si(OEt)4, bonded to 2 H, O and C", "atoms_like_it_with_itself": 1, "bond_lengths_ang": {"H": [1.09, 1.09], "O": [1.46], "C": [1.5]}, "height_over_the_clean_face's_outermost_heavy_atom_ang": 2.0, "binding_energy_eV": {"r²SCAN": 292.88, "HSE06": 292.97, "PBEsol": 292.8}, "shifts": [{"from": "free Si(OEt)4's C bonded to 2 H, O and C", "eV": {"r²SCAN": 0.88, "HSE06": 0.93, "PBEsol": 0.81}, "initial-state_part_in_r²SCAN_eV": 1.76, "final-state_part_in_r²SCAN_eV": -0.88}], "in_r²SCAN": {"bader_charge_without_and_with_the_hole_e": [0.43, -0.58], "species'_gain_of_bader_electrons_with_the_hole": 0.06, "correction_for_the_hole's_images_already_included_eV": 2.99}}, {"line": "C 1s", "atom": "C4", "which_is": "C in Si(OEt)4, bonded to 2 H, O and C", "atoms_like_it_with_itself": 3, "bond_lengths_ang": {"H": [1.08, 1.09], "O": [1.47], "C": [1.5]}, "height_over_the_clean_face's_outermost_heavy_atom_ang": 2.0, "binding_energy_eV": {"r²SCAN": 293.49, "HSE06": 293.61, "PBEsol": 293.37}, "shifts": [{"from": "free Si(OEt)4's C bonded to 2 H, O and C", "eV": {"r²SCAN": 1.49, "HSE06": 1.57, "PBEsol": 1.38}, "initial-state_part_in_r²SCAN_eV": 2.38, "final-state_part_in_r²SCAN_eV": -0.89}], "in_r²SCAN": {"bader_charge_without_and_with_the_hole_e": [0.42, -0.59], "species'_gain_of_bader_electrons_with_the_hole": 0.08, "range_of_the_like_atoms'_initial-state_shifts_from_this_one_eV": [-0.07, 0.04], "correction_for_the_hole's_images_already_included_eV": 2.98}}, {"line": "O 1s", "atom": "O5", "which_is": "O in Si(OEt)4, bonded to C and Si", "atoms_like_it_with_itself": 2, "bond_lengths_ang": {"C": [1.46], "Si": [1.59]}, "height_over_the_clean_face's_outermost_heavy_atom_ang": 3.1, "binding_energy_eV": {"r²SCAN": 539.18, "HSE06": 539.21, "PBEsol": 539.21}, "shifts": [{"from": "the substrate's own line", "eV": {"r²SCAN": 1.34, "HSE06": 1.27, "PBEsol": 1.38}, "initial-state_part_in_r²SCAN_eV": -0.14, "final-state_part_in_r²SCAN_eV": 1.48}, {"from": "free Si(OEt)4's O bonded to C and Si", "eV": {"r²SCAN": 1.62, "HSE06": 1.67, "PBEsol": 1.55}, "initial-state_part_in_r²SCAN_eV": 2.43, "final-state_part_in_r²SCAN_eV": -0.81}], "in_r²SCAN": {"bader_charge_without_and_with_the_hole_e": [-1.4, -0.78], "species'_gain_of_bader_electrons_with_the_hole": 0.08, "range_of_the_like_atoms'_initial-state_shifts_from_this_one_eV": [0.0, 0.23], "correction_for_the_hole's_images_already_included_eV": 3.06}}, {"line": "C 1s", "atom": "C6", "which_is": "C in Si(OEt)4, bonded to 3 H and C", "atoms_like_it_with_itself": 1, "bond_lengths_ang": {"H": [1.09, 1.09, 1.09], "C": [1.5]}, "height_over_the_clean_face's_outermost_heavy_atom_ang": 2.6, "binding_energy_eV": {"r²SCAN": 291.08, "HSE06": 291.12, "PBEsol": 291.04}, "shifts": [{"from": "free Si(OEt)4's C bonded to 3 H and C", "eV": {"r²SCAN": 0.64, "HSE06": 0.67, "PBEsol": 0.6}, "initial-state_part_in_r²SCAN_eV": 1.37, "final-state_part_in_r²SCAN_eV": -0.73}], "in_r²SCAN": {"bader_charge_without_and_with_the_hole_e": [0.07, -1.1], "species'_gain_of_bader_electrons_with_the_hole": 0.05, "correction_for_the_hole's_images_already_included_eV": 3.05}}, {"line": "C 1s", "atom": "C7", "which_is": "C in Si(OEt)4, bonded to 3 H and C", "atoms_like_it_with_itself": 3, "bond_lengths_ang": {"H": [1.09, 1.09, 1.09], "C": [1.51]}, "height_over_the_clean_face's_outermost_heavy_atom_ang": 4.5, "binding_energy_eV": {"r²SCAN": 291.94, "HSE06": 291.99, "PBEsol": 291.88}, "shifts": [{"from": "free Si(OEt)4's C bonded to 3 H and C", "eV": {"r²SCAN": 1.51, "HSE06": 1.55, "PBEsol": 1.44}, "initial-state_part_in_r²SCAN_eV": 2.11, "final-state_part_in_r²SCAN_eV": -0.6}], "in_r²SCAN": {"bader_charge_without_and_with_the_hole_e": [-0.04, -1.11], "species'_gain_of_bader_electrons_with_the_hole": 0.06, "range_of_the_like_atoms'_initial-state_shifts_from_this_one_eV": [-0.13, 0.13], "correction_for_the_hole's_images_already_included_eV": 3.29}}, {"line": "Hf 4f7/2", "atom": "Hf8", "which_is": "surface Hf bonded to 4 F and O, and to 2 O of the species", "atoms_like_it_with_itself": 1, "bond_lengths_ang": {"F": [1.9, 1.9, 2.13, 2.17], "O": [2.16], "species O": [2.26, 2.28]}, "height_over_the_clean_face's_outermost_heavy_atom_ang": 0.3, "binding_energy_eV": {"r²SCAN": 24.65, "HSE06": 24.78, "PBEsol": 24.13}, "shifts": [{"from": "the substrate's own line", "eV": {"r²SCAN": 0.85, "HSE06": 0.88, "PBEsol": 0.83}, "initial-state_part_in_r²SCAN_eV": 0.16, "final-state_part_in_r²SCAN_eV": 0.69}], "in_r²SCAN": {"bader_charge_without_and_with_the_hole_e": [2.76, 2.97], "correction_for_the_hole's_images_already_included_eV": 2.79}}, {"line": "O 1s", "atom": "O9", "which_is": "surface O bonded to 2 Hf", "atoms_like_it_with_itself": 1, "bond_lengths_ang": {"Hf": [1.92, 1.99]}, "height_over_the_clean_face's_outermost_heavy_atom_ang": -3.5, "binding_energy_eV": {"r²SCAN": 536.86, "HSE06": 536.94, "PBEsol": 536.86}, "shifts": [{"from": "the substrate's own line", "eV": {"r²SCAN": -0.98, "HSE06": -1.01, "PBEsol": -0.97}, "initial-state_part_in_r²SCAN_eV": -0.83, "final-state_part_in_r²SCAN_eV": -0.15}], "in_r²SCAN": {"bader_charge_without_and_with_the_hole_e": [-1.2, -0.73], "correction_for_the_hole's_images_already_included_eV": 2.41}}, {"line": "F 1s", "atom": "F10", "which_is": "surface F bonded to 2 Hf", "atoms_like_it_with_itself": 2, "bond_lengths_ang": {"Hf": [2.09, 2.17]}, "height_over_the_clean_face's_outermost_heavy_atom_ang": -0.3, "binding_energy_eV": {"r²SCAN": 692.61, "HSE06": 692.64, "PBEsol": 692.44}, "in_r²SCAN": {"bader_charge_without_and_with_the_hole_e": [-0.75, 0.0], "range_of_the_like_atoms'_initial-state_shifts_from_this_one_eV": [0.0, 0.09], "correction_for_the_hole's_images_already_included_eV": 2.68}}, {"line": "F 1s", "atom": "F11", "which_is": "surface F bonded to 2 Hf", "atoms_like_it_with_itself": 1, "bond_lengths_ang": {"Hf": [2.03, 2.12]}, "height_over_the_clean_face's_outermost_heavy_atom_ang": -1.3, "binding_energy_eV": {"r²SCAN": 693.08, "HSE06": 693.13, "PBEsol": 692.9}, "in_r²SCAN": {"bader_charge_without_and_with_the_hole_e": [-0.71, 0.01], "correction_for_the_hole's_images_already_included_eV": 2.52}}, {"line": "O 1s", "atom": "O12", "which_is": "surface O bonded to 3 Hf", "atoms_like_it_with_itself": 1, "bond_lengths_ang": {"Hf": [2.01, 2.06, 2.17]}, "height_over_the_clean_face's_outermost_heavy_atom_ang": -3.1, "binding_energy_eV": {"r²SCAN": 537.79, "HSE06": 537.91, "PBEsol": 537.77}, "shifts": [{"from": "the substrate's own line", "eV": {"r²SCAN": -0.04, "HSE06": -0.04, "PBEsol": -0.06}, "initial-state_part_in_r²SCAN_eV": -0.05, "final-state_part_in_r²SCAN_eV": 0.01}], "in_r²SCAN": {"bader_charge_without_and_with_the_hole_e": [-1.26, -0.76], "correction_for_the_hole's_images_already_included_eV": 2.43}}], "agreement_of_the_functionals": {"shifts_whose_sign_they_agree_on": 11, "shifts_whose_sign_they_disagree_on": 0, "other_shifts_within_0.1_eV_of_zero_in_one_or_more": 1, "their_mean_span": "0.10 eV, or 8% of the shifts' mean size"}, "clean_face's_top_atoms'_binding_energies_in_r²SCAN_eV": ["F bonded to Hf, 0.0 Å deep: 690.96", "Hf bonded to 5 F and 3 O, 1.8 Å deep: 24.59", "O bonded to 3 Hf, 1.9 Å deep: 538.40", "F bonded to 2 Hf, 0.9 Å deep: 692.22", "F bonded to 3 Hf, 1.4 Å deep: 693.89", "Hf bonded to 5 F and 4 O, 2.1 Å deep: 25.17", "Hf bonded to 3 O and 4 F, 2.2 Å deep: 24.73", "Hf bonded to 3 F and 4 O, 2.7 Å deep: 24.60"], "structure": {"about": "In Å, with z along the outward normal. The atoms with lines are numbered, and the rest of the species and the slab's nearest atoms follow.", "cell_ang": [[11.87, 0.0, 0.0], [-4.945, 11.033, 0.0], [0.0, 0.0, 27.0]], "atoms": ["Si1 0.00 0.00 0.00", "O2 -0.44 -1.21 -1.05", "C3 2.57 0.18 -0.82", "C4 0.00 -2.61 -0.88", "O5 1.57 0.12 0.24", "C6 3.93 -0.02 -0.21", "C7 -2.94 0.86 1.67", "Hf8 -1.76 -0.15 -2.57", "O9 -0.87 0.17 -6.36", "F10 -1.63 -2.24 -3.14", "F11 -3.13 3.68 -4.18", "O12 -3.80 1.73 -6.00", "C -2.08 -0.38 1.72", "O -0.70 -0.08 1.44", "H -3.04 1.22 0.64", "H -2.53 1.64 2.30", "H -3.95 0.62 2.02", "H -2.45 -1.13 1.02", "H -2.08 -0.82 2.72", "C 0.37 3.10 -0.04", "C -0.79 2.57 -0.84", "O -0.69 1.11 -1.03", "H 0.24 4.18 0.06", "H 0.41 2.68 0.97", "H 1.32 2.92 -0.54", "H -1.74 2.75 -0.36", "H -0.80 2.98 -1.84", "H 4.12 0.74 0.54", "H 4.00 -1.00 0.26", "H 4.68 0.05 -0.99", "H 2.49 1.15 -1.31", "H 2.35 -0.59 -1.56", "C -1.10 -3.46 -0.30", "H -2.00 -3.40 -0.91", "H -0.77 -4.50 -0.30", "H -1.33 -3.17 0.73", "H 0.89 -2.58 -0.25", "H 0.30 -2.95 -1.87", "F -2.19 1.64 -3.05", "F -3.18 -0.54 -1.38", "Hf 0.84 -0.25 -5.61", "Hf -0.84 0.35 -8.35", "Hf -4.65 0.11 -5.17", "Hf -1.73 4.83 -5.09", "Hf -4.72 3.51 -5.56", "Hf -2.43 -2.33 -5.07", "F 0.04 -0.02 -3.71", "O -2.85 -0.51 -4.40", "Hf -3.89 1.55 -8.16", "F 1.67 -2.44 -3.68", "F -0.39 4.52 -3.59", "F -4.45 6.34 -3.46", "F 3.99 -1.88 -2.75", "F -6.13 1.85 -5.40", "O -3.75 5.33 -5.86", "F -0.35 -2.07 -5.26", "F -7.61 1.37 -3.09", "O 1.29 -0.11 -7.69", "F 1.26 2.47 -3.28", "O -4.39 3.60 -7.67", "O -5.21 -0.04 -7.35", "O -2.83 -0.25 -8.17"]}, "run_times": ["the ground state of a slab in VASP, in PBEsol and then r²SCAN and then HSE06, with its answer to a field (165 atoms): 5,195 s on 16 vCPUs (AMD EPYC).", "a core hole of a slab in VASP, in PBEsol and then r²SCAN and then HSE06, 12 runs (165 atoms): 2,665 to 4,433 s each on 16 vCPUs (AMD EPYC, Intel Xeon)."]}